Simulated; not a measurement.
{"formula": "RhP3", "space_group": "Im-3", "property": "surface energy and work function", "of": {"face": "(1 0 0)", "terminations": ["P, with Rh at 0.86 Å beneath it as cut", "P, with P at 1.14 Å and Rh at 2.01 Å beneath it as cut"]}, "method": {"name": "r²SCAN on a slab", "program": "dft", "known_error": "In our r²SCAN tests, work functions were 0.2 eV too low on average and up to 0.7 (37 faces of 16 crystals), and five elements' mean surface energies within 21% of measurement; compounds' are untested."}, "notes": ["The surface stress is rough: in our test on one face of a metal, it went from 0.8 to 1.9 N/m with the mesh and the thickness.", "The cut breaks 6.2 P–P (2.24 to 2.33 Å) and 6.2 Rh–P (2.35 Å) bonds per nm², for the two new faces together.", "The slab's two sides differ, so its energy and stress are their means, and any pair of numbers is in the order of the terminations.", "The slab is bare and stoichiometric. A learned potential (PET-OMat) chose its cut and starting positions, from which r²SCAN relaxed it, with its middle held. A reconstruction may have been missed, and no other thickness was tried."], "caution": "The crystal's structure or ground state is in some doubt; see the notes after the results.", "values": {"mean_surface_energy_J_per_m2": 1.32, "work_function_eV": [4.96, 5.51], "mean_tensile_surface_stress_averaged_over_directions_N_per_m": -0.9, "outer_atoms_move_out_from_slab_middle_A": [{"P": {"least": -0.44, "greatest": -0.15}}, {"P": 0.01}]}, "structure": {"cell": {"a": 8.026}, "sites": [["Rh", "8c", 0.25, 0.25, 0.25], ["P", "24g", 0, 0.1396, 0.355]], "relaxed_in": "r²SCAN", "starting_structure": "a calculated one from the Materials Project", "slab": {"atoms": 48, "thickness_A": 12.0, "surface_cell": {"a": 8.03, "b": 8.03, "gamma": 90.0}}}, "ground_state": {"method": "r²SCAN", "program": "dft", "energy_above_hull_meV_per_atom": 0, "magnetic_order": "none"}, "notes_on_the_results": {"notes": ["Another cut of this face gives 1.47 J/m².", "The remaining notes are on the crystal's structure and ground state.", "The ground state's bands, in r²SCAN, touch or overlap only slightly, and that functional can close a real gap."]}, "run_times": {"this_property": ["The learned potential PET-OMat, first guess at the structure, which DFT may not use (16 atoms): 11 s on 4 vCPUs (AMD EPYC).", "The learned potential PET-OMat, screening and relaxations of candidate slabs, 3 runs (at most 112 atoms): from 69 s (1 face) to 2.9 min (9 faces) on 16 vCPUs (AMD EPYC), summing to 5.9 min.", "r²SCAN relaxation in a fixed cell, 6 runs (cell with vacuum): from 33 s (48 atoms, 25 k-points, 5 steps) to 4.0 min (64 atoms, 24 k-points, 10 steps) on 16 vCPUs (AMD EPYC), summing to 12 min.", "r²SCAN single point, 9 runs: from 32 s (48 atoms, 49 k-points, cell with vacuum) to 2.5 min (64 atoms, 40 k-points, cell with vacuum) on 16 vCPUs (AMD EPYC), summing to 13 min.", "Together these used 8.3 vCPU-hours.", "These runs were for 6 cuts of its faces together."]}}